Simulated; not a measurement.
{"formula": "NpHIBr", "space_group": "R3m", "property": "refractive index and optical absorption", "method": {"name": "r²SCAN+rVV10 by independent particles, moved to HSE06's gap, without excitons, local fields, phonons or spin–orbit coupling", "program": "dft", "known_error": "We have no test on magnets, and in our tests on 54 other crystals with direct gaps over 1.2 eV, it missed the refractive index measured below the gap by 3% on average."}, "notes": ["Spin–orbit coupling, which is left out, splits a partly filled f shell, and may change the gap and this spectrum markedly.", "The onsets share the error of HSE06's gap. We have no test on such magnets, and in our tests on four magnetic dioxides of actinides HSE06 missed the measured gap by 0.3 eV on average.", "The remaining notes are on the crystal's structure and ground state.", "A partly filled 5f shell has several states in r²SCAN, and a calculation can end in one that is up to 0.1 eV per atom above the lowest, with another gap and another ranking of the magnetic orders.", "The ground state's moments on neptunium are the spins alone, without the orbital moments that spin–orbit coupling brings. The real moments on neptunium, and their order, may be quite different, or they may vanish.", "r²SCAN puts the filled 5f levels of neptunium too high and the empty ones too low, so the real gap may be much wider than r²SCAN's, as it was by 1.5 to 2 eV in our tests of three dioxides.", "With spin–orbit coupling a gap in r²SCAN+rVV10 is usually too narrow, so it needn't be nearer the real one than the gap without.", "r²SCAN+rVV10 can choose the wrong magnetic order, or give one to a crystal that really has none."], "caution": "Some of these results are doubtful; see the notes after them.", "structure": {"cell": {"a": 4.031, "c": 22.191}, "sites": [["Np", "3a", 0, 0, 0], ["H", "3a", 0, 0, 0.336], ["I", "3a", 0, 0, 0.7654], ["Br", "3a", 0, 0, 0.5805]], "relaxed_in": "r²SCAN+rVV10", "starting_structure": "a calculated one from the Alexandria database"}, "values": {"refractive_index_at_long_wavelengths": 2.16, "electronic_permittivity": 4.65, "refractive_index_at_589_nm": 2.23, "refractive_index_at_589_nm_by_polarisation": {"across c": 2.25, "along c": 2.19}, "birefringence_at_long_wavelengths": 0.052, "birefringence_at_589_nm": 0.069, "abbe_number": 19, "onset_of_direct_absorption_at_1_per_μm_eV": 3.28, "onset_above_band_gap_eV": 0.0, "onset_of_direct_absorption_at_10_per_μm_eV": 3.32, "direct_absorption_at_589_nm_per_μm": 0, "efficiency_of_an_ideal_solar_cell_0.5_μm_thick_by_direct_absorption_percent": 2.2}, "ground_state": {"method": "r²SCAN+rVV10", "program": "dft", "energy_above_hull_meV_per_atom": 0, "magnetic_order": "antiferromagnetic"}, "notes_on_the_results": {"notes": ["Every transition is moved up by 1.48 eV, which makes the least direct gap 3.28 eV, as in HSE06. That is also its band gap.", "The transition across r²SCAN+rVV10's least direct gap is forbidden or nearly so: its Kane energy 2|p|²/m is under 0.01 eV. The first transition at that point whose mean Kane energy is 1 eV or more lies 2.83 eV higher. But absorption is strong just above that gap, so the transition across the least direct gap doesn't describe the edge.", "The polarisations' onsets lie close together: their spread, from where one reaches 1 per μm to where all do, is 0.02 eV.", "Up to 10 eV, the mean ε₂, smoothed by 0.1 eV, has 5 peaks, of which the lowest in energy and the most prominent are 1.4 at 3.4 eV, 1.8 at 4.9 eV, 6.4 at 6.8 eV and 8.1 at 8.7 eV.", "In a magnet one shift for all transitions is crude, and those within an ion's own shell, which colour many such crystals, are missing. Its magnetic order, with its orbitals, has less symmetry than the given structure, and so adds to any difference between polarisations. Domains, or warmth, would average that part out. Local fields would lower the index and the absorption most for light polarised perpendicular to its layers. In our tests on four layered semiconductors, that index less the one within the layers was 0.2 to 0.6 too high, so a large birefringence may be half the real one, and a small one many times too small or of the wrong sign. With Np, spin–orbit coupling could lower the edge by anything from almost nothing to about 1.2 eV, and no value from this spectrum is corrected for that. If p, d or f levels of Np and I form a band edge, spin–orbit coupling mixes them, which can brighten a weak or forbidden transition, though not one that parity forbids. r²SCAN+rVV10 misplaces the f levels of Np, so the transitions from or to them are unreliable.", "The order of its spins splits polarisations that the given structure makes alike, so the spread of the onsets is unsure, and the birefringence may owe something to that order."]}, "run_times": {"this_property": ["HSE06 single point with band energies, 2 runs (16 atoms, 20 k-points, bands at 7 k-points, spin-polarised): 20 min each on 16 vCPUs.", "PBEsol+U single point, 2 runs (16 atoms, 6 k-points, spin-polarised): 14 to 54 s each on 4 vCPUs (Intel Xeon).", "PBEsol+U search for the lowest filling of the orbitals (16 atoms, 6 k-points, spin-polarised, light settings): 47 s on 4 vCPUs (Intel Xeon).", "r²SCAN+rVV10 single point with independent-particle optics, 2 runs (16 atoms, 128 k-points, spin-polarised): 6.0 min (1 k-point for the optics, 77 empty bands) and 39 min (124 empty bands, k·p interpolation between the k-points) on 16 vCPUs (Intel Xeon).", "Together these used 23 vCPU-hours."]}}